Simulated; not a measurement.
{"formula": "FeNi4Pt3", "space_group": "Immm", "property": "Bader charges", "method": {"name": "r²SCAN, with Bader's analysis of the density", "program": "our DFT code", "known_error": "In our tests on over 100 crystals, our DFT code's and VASP's mean charges of an element differed by 0.01 e in the median, and by about 0.3 e at most, in perchlorates, where our DFT code's match a calculation with all the electrons."}, "notes": ["A Bader charge is not an oxidation state: in a salt it's usually smaller, and in an alloy it also counts how the atoms share the space.", "Our own script averages the atoms' charges, and gives any maximum of the density on a bond between two like atoms of a non-metal or metalloid to those atoms.", "Electrons between the atoms, as in an electride, count as an atom's unless the density has a maximum there.", "The values leave out spin–orbit coupling.", "The remaining notes are on the crystal's structure and ground state.", "r²SCAN puts the magnetic metals Cr, Fe and Co too low in energy beside many of their compounds, so one that has been made can seem unstable, most of all where that element is among its competing phases.", "r²SCAN can give a metal moments that are too large, or that the real one lacks, and can choose the wrong order."], "values": {"mean_charges_e": {"Fe": 0.91, "Ni": 0.24, "Pt": -0.63}, "mean_basin_volumes_Å3": {"Fe": 9.4, "Ni": 10.4, "Pt": 16.8}}, "structure": {"cell": {"a": 3.629, "b": 3.774, "c": 14.84}, "sites": [["Fe", "2a", 0, 0, 0], ["Ni", "4i", 0, 0, 0.2527], ["Ni", "4j", 0.5, 0, 0.3704], ["Pt", "2c", 0.5, 0.5, 0], ["Pt", "4j", 0.5, 0, 0.1309]], "relaxed_in": "r²SCAN", "starting_structure": "a calculated one from the Alexandria database"}, "ground_state": {"method": "r²SCAN", "program": "our DFT code", "energy_above_hull_meV_per_atom": 17, "magnetic_order": "ferromagnetic"}, "run_times": {"this_property": ["Our DFT code, r²SCAN single point with Bader charges (8 atoms, 1,125 k-points, spin-polarised): 70 s on 16 vCPUs (AMD EPYC)."]}}